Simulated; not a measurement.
{"formula": "La2Sc2CSb2", "space_group": "I4/mmm", "property": "Bader charges", "method": {"name": "r²SCAN, with Bader's analysis of the density", "program": "our DFT code", "known_error": "In our tests on over 100 crystals, our DFT code's and VASP's mean charges of an element differed by 0.01 e in the median, and by about 0.3 e at most, in perchlorates, where our DFT code's match a calculation with all the electrons."}, "notes": ["A Bader charge is not an oxidation state: in a salt it's usually smaller, and in an alloy it also counts how the atoms share the space.", "Our own script averages the atoms' charges, and gives any maximum of the density on a bond between two like atoms of a non-metal or metalloid to those atoms.", "Electrons between the atoms, as in an electride, count as an atom's unless the density has a maximum there.", "The values leave out spin–orbit coupling."], "caution": "The crystal's structure or ground state is in some doubt; see the notes after the results.", "values": {"mean_charges_e": {"La": 1.4, "Sc": 1.58, "C": -2.16, "Sb": -1.91}, "mean_basin_volumes_Å3": {"La": 25.3, "Sc": 11.4, "C": 17.8, "Sb": 41.6}}, "structure": {"cell": {"a": 4.594, "c": 16.526}, "sites": [["La", "4e", 0, 0, 0.1628], ["Sc", "4c", 0, 0.5, 0], ["C", "2a", 0, 0, 0], ["Sb", "4e", 0, 0, 0.3718]], "relaxed_in": "r²SCAN", "starting_structure": "a calculated one from the Alexandria database"}, "ground_state": {"method": "r²SCAN", "program": "our DFT code", "energy_above_hull_meV_per_atom": 0, "magnetic_order": "ferromagnetic", "kind_of_order_is_decided_in_this_method": false}, "notes_on_the_results": {"notes": ["The remaining notes are on the crystal's structure and ground state.", "The magnetic order is undecided, since a rougher run with opposed spins, which are slight within the atomic spheres, ended near or below parallel spins and wasn't followed up. DFT often gives a metal weak moments that the real one lacks, so this one's may not be real."]}, "run_times": {"this_property": ["Our DFT code, r²SCAN single point with Bader charges (7 atoms, 512 k-points, spin-polarised): 83 s on 4 vCPUs (AMD EPYC)."]}}